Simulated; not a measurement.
{"material": "amorphous Sb₃₇Ga₁₇Te₄₀Se₆", "nominal_atomic_percent": {"Ga": 17.0, "Sb": 37.0, "Se": 6.0, "Te": 40.0}, "how_its_cells_were_made": "A learned potential (a NEP) cooled 6 melts of about 100 atoms (starting temperature 1200 K) at 0.7 K/ps, under 0.3 GPa, and another, PET-MAD, annealed them. VASP, in r²SCAN+rVV10 without spin, then relaxed each glass's atoms and volume at 0 K. The melts were cooled under a load, which was chosen to bring six trial glasses near their measured densities. So fast a quench leaves more disorder than a real glass has, and the composition may really crystallise or unmix.", "cell": "Number 6 of 6. One cell's values scatter about the glass's.", "atoms_in_the_cell": {"Ga": 17, "Sb": 37, "Se": 6, "Te": 40}, "structure": {"method": "A learned potential's quench, last relaxed in r²SCAN+rVV10 by our DFT code.", "cubic_cell_side_angstrom": 14.902, "positions_angstrom": {"Ga": [[2.24, 0.41, 14.51], [13.74, 12.9, 0.36], [0.28, 4.33, 5.48], [11.53, 0.22, 13.3], [4.35, 13.11, 11.79], [1.39, 7.06, 3.05], [13.43, 9.21, 2.01], [2.96, 1.89, 10.95], [10.27, 6.1, 14.09], [12.93, 5.95, 2.35], [12.19, 9.3, 7.58], [9.94, 13.4, 1.72], [8.42, 12.91, 12.25], [8.85, 12.46, 4.88], [11.44, 8.05, 10.58], [4.77, 4.89, 9.08], [4.75, 8.27, 1.99]], "Sb": [[5.18, 2.32, 1.98], [11.59, 1.53, 5.41], [4.45, 0.3, 4.73], [6.95, 1.65, 13.22], [2.93, 11.41, 1.0], [12.14, 3.35, 10.8], [13.88, 0.68, 12.18], [6.55, 6.01, 7.43], [14.47, 4.82, 11.93], [10.54, 4.21, 5.18], [4.29, 10.72, 10.69], [12.97, 13.0, 6.02], [11.68, 9.6, 14.82], [6.47, 7.59, 11.51], [0.94, 3.43, 0.91], [9.31, 0.75, 7.19], [7.94, 7.19, 14.74], [0.43, 9.02, 11.49], [2.86, 7.81, 6.72], [9.8, 1.27, 9.96], [8.54, 10.41, 8.25], [6.05, 14.46, 2.45], [2.92, 4.92, 2.69], [9.8, 4.33, 12.15], [8.73, 3.86, 2.67], [13.44, 2.93, 13.86], [5.78, 14.0, 7.01], [11.26, 5.02, 8.39], [0.81, 0.66, 7.59], [8.77, 9.97, 14.88], [4.06, 8.79, 12.79], [2.26, 5.65, 8.55], [6.84, 3.84, 0.2], [2.68, 12.94, 4.69], [7.41, 3.13, 10.71], [8.8, 6.78, 2.58], [4.51, 5.88, 5.28]], "Se": [[14.7, 7.2, 1.17], [5.4, 5.2, 11.47], [0.46, 13.84, 13.64], [1.56, 1.1, 1.81], [11.24, 4.87, 1.02], [10.46, 13.94, 11.29]], "Te": [[2.62, 3.57, 6.32], [12.09, 14.82, 1.13], [8.76, 3.64, 7.33], [13.34, 7.22, 8.92], [4.16, 6.19, 0.55], [14.49, 11.55, 2.45], [6.6, 13.93, 10.71], [8.47, 10.28, 12.11], [1.22, 9.95, 14.11], [5.44, 10.28, 0.46], [11.32, 10.52, 9.77], [4.91, 2.21, 9.18], [12.3, 7.44, 13.05], [2.32, 14.3, 10.67], [3.19, 2.62, 13.47], [13.62, 2.76, 7.11], [4.28, 13.68, 14.41], [3.11, 13.11, 7.55], [10.18, 11.16, 3.07], [6.49, 7.87, 3.9], [13.95, 3.63, 3.2], [6.59, 11.47, 5.88], [12.14, 7.88, 3.86], [5.87, 8.46, 8.74], [9.72, 2.06, 14.01], [6.47, 3.26, 4.31], [0.32, 7.02, 5.52], [2.73, 9.29, 3.3], [1.68, 10.62, 9.63], [10.19, 12.75, 7.18], [0.42, 14.65, 4.86], [2.32, 6.96, 11.43], [14.12, 10.45, 6.25], [9.38, 6.59, 9.92], [8.65, 14.87, 3.65], [8.07, 13.49, 14.79], [12.42, 11.73, 13.29], [13.63, 13.94, 8.61], [0.78, 3.05, 10.05], [9.86, 8.79, 6.37]]}}, "density": {"method": "The volume that VASP's r²SCAN+rVV10 gave after the learned potential's quench.", "known_error": "It was about 4% under the measured density in 32 chalcogenide glasses and films.", "g_per_cm3": 5.65}, "thermal_conductivity": {"method": "Calculated by the harmonic theory of Allen and Feldman, in r²SCAN+rVV10 without spin, by our plane-wave PAW DFT code. That relaxed the cell's atoms again at its volume, to 0.003 eV/Å, and found its force constants by perturbation theory, at 420 eV and Γ. They were interpolated to 4×4×4 wavevectors. The long-ranged forces of the Born charges are left out in this cell, where the filled and empty levels at that k-point, which may be a defect's, lie within 0.5 eV, and the levels there are smeared by 0.05 eV. A mode's diffusivity sums its couplings to the others by the heat flux, and we gave that sum's delta function a Gaussian's standard deviation of 0.31 meV, which is four spacings of the lower half of the modes. The modes have Bose–Einstein statistics, and the structure is frozen at every temperature. Anharmonicity, the long free paths of sound waves, any electrons' heat and a film's interfaces are left out.", "known_error": "It usually reads low, and it failed its check on changes. For about 35 chalcogenide glasses and films at room temperature, it gave a median of about 0.75 of the measured value, and 0.6 to 1.15 for eight in ten. Most bulk selenides read about 0.7, as did Ge₂Sb₂Te₅, the best-measured film, while one laboratory's films and two Te-rich glasses mostly read high. It followed the changes among bulk Ge–Ga–Se glasses, but among like tellurides it did worse than assuming none. Other temperatures are unchecked, and many such glasses soften or crystallise below 600 K.", "at_300_k_w_per_m_k": 0.149, "along_x_y_and_z_at_300_k_w_per_m_k": [0.151, 0.149, 0.147], "by_temperature_w_per_m_k": {"100 K": 0.139, "150 K": 0.145, "200 K": 0.147, "250 K": 0.148, "300 K": 0.149, "400 K": 0.15, "500 K": 0.15, "600 K": 0.15}}, "run_times": ["r²SCAN+rVV10 relaxation, perturbation theory and Allen–Feldman sums in our DFT code (100 atoms): 4,579 s on 16 vCPUs (AMD EPYC)."]}